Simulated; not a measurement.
{"formula": "V6Au", "space_group": "R-3", "property": "optical response and colour of a metal", "method": {"name": "r²SCAN", "program": "dft", "known_error": "In our tests on 21 metals, its reflectance near 633 nm missed the measured one by 4 percentage points in the median, but by 19 to 28 in copper, TiN and AuAl₂, and in an earlier test by 38 in VN."}, "notes": ["The spectrum is that of independent particles, without local fields or spin–orbit coupling. The free electrons' damping isn't calculated, but taken as 0.1 eV. The transitions between bands are smeared by 0.1 eV, and their lifetimes, which would smooth peaks and dips, are left out.", "A reflectance is a flat surface's at normal incidence, and the colour is that of its mirror reflection in daylight. They and ε are means over polarisations. The film is free-standing and has that mean ε, and the sunlight is AM1.5G. The sphere is far smaller than the wavelength, and a value for a range is a mean over photon energy. The dip is the lowest clear local minimum from 390 to 750 nm, and its place is only rough.", "The lowest plasmon is taken as the first energy at which ε₁ rises through zero with an ε₂ under 2, or under 5 if that zero is sharp. The strongest peak of energy loss can lie far higher. Over 8 eV ε₁ often grazes zero, so the plasmon can be many eV wide, and another zero could have counted. Its energy hasn't been tested against measurement."], "values": {"unscreened_plasma_energy_of_free_electrons_eV": 3.03, "least_unscreened_plasma_energy_over_polarisations_eV": 2.85, "polarisation_of_plasmon_and_onset": "none, as they are those of the mean ε", "lowest_plasmon_eV": 14.37, "interband_onset_eV": null, "reflectance_percent": {"450 nm": 55, "550 nm": 57, "633 nm": 59, "650 nm": 60}, "permittivity_at_633_nm": {"ε1": -1.8, "ε2": 25}, "dip_in_reflectance": {"wavelength_nm": 440, "reflectance_percent": 55}, "interband_ε2": {"0.5 eV": 124, "0.75 eV": 89, "1 eV": 56, "1.25 eV": 49, "1.5 eV": 41, "2 eV": 25, "3 eV": 26, "5 eV": 7.4}, "plasmonic_quality_−ε1/ε2_at_633_nm": 0.07, "colour_CIELAB": {"L*": 80, "a*": 0, "b*": 1, "C*": 1}, "sunlight_absorbed_by_an_opaque_piece_percent": 36, "daylight_through_a_10_nm_film_percent": 17, "width_of_hyperbolic_range_eV": 0.0, "absorption_of_a_small_sphere_in_water_um2_per_um3": {"400 to 700 nm": 10, "700 to 1350 nm": 3.4}, "mean_interband_ε2_from_800_to_2500_nm": 68}, "structure": {"cell": {"a": 11.218, "c": 2.658}, "sites": [["V", "18f", 0.0513, 0.2484, 0.6487], ["Au", "3a", 0, 0, 0]], "relaxed_in": "r²SCAN", "starting_structure": "a guess, made by putting other elements into another crystal's structure, and relaxing or resizing it with learned potentials"}, "ground_state": {"method": "r²SCAN", "program": "dft", "energy_above_hull_meV_per_atom": 17, "magnetic_order": "none"}, "notes_on_the_results": {"notes": ["The free electrons' plasma energy is 3.03 eV (3.1 across c and 2.9 along c). The mean ε₁ first rises through zero at 0.38 eV, but with an ε₂ of 154 that is too damped to count as a plasmon. The lowest zero that is sharp, or has little loss, is the plasmon at 14.37 eV.", "The mean ε₂ of the transitions between bands is already over 1 at 0.3 eV, the lowest energy that is looked at, so no onset is given. A clear window, in which it stays under 1 just above the plasmon, is looked for only where the plasmon lies under 5 eV.", "At 633 nm, depending on the polarisation, it reflects 59% across c and 57% along c, a contrast of 2 points.", "The absorption of a small sphere of it in water has no strong, clear peak between 0.5 and 5 eV, but rises to 57 μm² per μm³ by 5 eV. The sphere's plasmon needs ε₁ near −3.5 and a small ε₂.", "From 2.01 eV to 2.77 eV, ε₁ is negative for one polarisation and positive for another, and that is the widest of several such stretches. But to count as hyperbolic it has to be larger in size than ε₂ in both, and no such range is 0.05 eV wide. Within that stretch it comes nearest at 2.36 eV, where ε is −1.6 + 25i across c and 5.7 + 24i along c."]}, "run_times": {"this_property": ["r²SCAN single point with independent-particle optics (7 atoms, 640 k-points, 61 empty bands): 13 min on 4 vCPUs (AMD EPYC)."]}}